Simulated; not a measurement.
{"formula": "NbAu2", "space_group": "P6/mmm", "property": "relaxed structure and ground state", "method": {"name": "B3LYP", "program": "dft", "in_general": "The crystal is relaxed with density functional theory in a plane-wave PAW code, using B3LYP, a hybrid functional that was fitted to molecules, with a fifth of exact exchange, with spin. DFT starts from a learned potential's guess (PET-MAD or PET-OMat) where that lies near the starting structure, and from the starting structure too where the guess goes far. A few collinear magnetic orders are tried wherever a moment survives, and the relaxation keeps the starting symmetry unless such an order lowers it. All this is at 0 K, for perfectly ordered crystals, without zero-point energy, spin–orbit coupling, a Hubbard U or long-range dispersion forces. Here r²SCAN relaxes each crystal first and searches its magnetic orders. B3LYP then relaxes it again on a coarser k-mesh, and its energy is corrected to the usual mesh by the change that r²SCAN shows between the two. In HSE06, where we tested it, that leaves an error of about 2 meV per atom in an insulator, and up to 20 in a metal. Where both functionals give a crystal no moments and a gap of over 0.15 eV, and r²SCAN shows that the coarser mesh displaces its structure, that is corrected in the same way."}, "notes": ["B3LYP began from r²SCAN's result, and ran on a coarser k-mesh. Its energy is corrected to the usual mesh by the change that r²SCAN shows between the two, which in a metal leaves it uncertain by 5 to 20 meV per atom."], "structure": {"cell": {"a": 4.751, "c": 2.759}, "sites": [["Nb", "1a", 0, 0, 0], ["Au", "2d", "1/3", "2/3", 0.5]], "relaxed_in": "B3LYP", "starting_structure": "a measured one from the Crystallography Open Database", "before_relaxation": {"space_group": "P6/mmm", "cell": {"a": 4.61, "c": 2.72}, "sites": [["Nb", "1a", 0, 0, 0], ["Au", "2d", "1/3", "2/3", 0.5]]}}, "values": {"volume_Å3_per_atom": 17.98, "density_g_per_cm3": 14.99, "formation_energy_eV_per_atom": -0.107, "band_gap_eV": 0.0, "magnetic_order": "none"}, "measured": ["Measured at an unlisted temperature: a = 4.610 Å and c = 2.720 Å (Naturwissenschaften 47, 512, 1960; COD 1510446). The relaxed volume is 7.7% larger."], "notes_on_the_results": {"notes": ["Relaxed NbAu₂: space group P6/mmm, 3 atoms in the primitive cell, 17.98 Å³ per atom, 14.99 g/cm³", "Neighbours: Nb has 2 Nb at 2.76 Å (180° apart) and 12 Au at 3.07 Å. Au has 5 Au (3 at 2.74 and 2 at 2.76 Å) and 6 Nb at 3.07 Å.", "Formation energy: −0.107 eV per atom, from bcc Nb (space group Im-3m) and fcc Au (space group Fm-3m).", "Magnetism: no moments. No lower state with moments came from a search in r²SCAN, or from a start with high spins in B3LYP.", "r²SCAN had relaxed the crystal to 17.20 Å³ per atom.", "Band gap (B3LYP): none, so it is a metal."]}, "run_times": {"this_calculation": ["r²SCAN single point, 6 runs (3 atoms): from 3 s (539 k-points) to 14 s (832 k-points, spin-polarised, light settings) on 4 vCPUs, summing to 41 s.", "r²SCAN relaxation, 3 runs (3 atoms): from 9 s (896 k-points, spin-polarised, 5 steps) to 36 s (4,704 k-points, 4 steps) on 4 vCPUs, summing to 55 s.", "B3LYP single point, 3 runs (3 atoms, 539 k-points): from 45 s to 97 s (spin-polarised) on 16 vCPUs (AMD EPYC), summing to 3.3 min.", "B3LYP relaxation (3 atoms, 539 k-points, 6 steps): 85 s on 16 vCPUs (AMD EPYC).", "Together these used 82 vCPU-minutes."]}}